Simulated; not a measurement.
{"formula": "MgGa2O4", "space_group": "Imma", "property": "large polarons", "method": {"name": "r²SCAN, by Fröhlich's model and Feynman's solution of it, from the band masses, the Born charges and the vibrations at Γ", "program": "dft", "known_error": "In our tests on six simple semiconductors and halides, the electrons' coupling lay within 20% of the value that follows from measurements in five (listed by Devreese, arXiv:cond-mat/0004497) and was half of it in CuCl (whose measured phonon we took from memory), and holes, edges of d or f bands and compounds of Pb, Bi or Po weren't tested."}, "notes": ["Masses are in electron masses, at the polar phonons' energy from each band edge, and α is the Fröhlich coupling. The model leaves out short-range forces, which can trap a carrier whatever its α.", "The remaining notes are on the crystal's structure and ground state.", "The gap in r²SCAN is typically 20 to 30% too narrow, by our tests."], "caution": "The crystal's structure or ground state is in some doubt; see the notes after the results.", "structure": {"cell": {"a": 5.814, "b": 5.898, "c": 8.241}, "sites": [["Mg", "4c", 0.25, 0.25, 0.25], ["Ga", "4a", 0, 0, 0], ["Ga", "4e", 0, 0.25, 0.6347], ["O", "8h", 0, 0.009, 0.2375], ["O", "8i", 0.2359, 0.25, 0.0003]], "relaxed_in": "r²SCAN", "starting_structure": "a calculated one from the Materials Project"}, "values": {"electron_frohlich_coupling": 1.26, "electron_polaron_binding_meV": 102, "electron_polaron_mass_m_e": 0.37, "hole_frohlich_coupling": 4.05, "hole_polaron_binding_meV": 346, "hole_polaron_mass_m_e": null, "mean_longitudinal_polar_phonon_meV": 80}, "ground_state": {"method": "r²SCAN", "program": "dft", "energy_above_hull_meV_per_atom": 6, "magnetic_order": "none"}, "notes_on_the_results": {"notes": ["ε∞ is 3.58 and ε₀ is 9.89, and 1/ε∞ − 1/ε₀, as a mean over directions, is 0.178. The longitudinal polar modes that screen most lie between 62 and 93 meV.", "Electrons, at Γ: the conductivity mass is 0.29, and α uses ⟨√m⟩² = 0.29. Summed over the polar modes, α is 1.26, and with a mean phonon of 80 meV the length √(ħ/2mω) is 12.9 Å. The polaron is bound by 102 meV, and its mass is 0.37.", "Holes, at Γ: the conductivity mass is 2.0, and α uses ⟨√m⟩² = 3.0. Summed over the polar modes, α is 4.05, and with a mean phonon of 81 meV the length √(ħ/2mω) is 3.9 Å. The polaron is bound by 346 meV, and its mass is 9.7. With the band's anisotropy, the coupling adds to the polaron's mass, to first order, as α = 6.63 would in a round band. By direction and band, the masses run from about 0.35 to 23 or more, so one mass stands for them only roughly. The polaron's mass counts as no value, since at so strong a coupling it rises steeply with any error in α, and the carrier may trap itself. Many carriers would lie further from the edge than the band was followed, so the conductivity mass and the polaron's mass are rough.", "Each band within 0.12 eV of an edge is calculated out to 0.4 Å⁻¹ from it, and interpolated smoothly between the calculated directions. The conductivity mass is from the carriers' mean squared speed in those bands, by Boltzmann's weights. Their kT is set to two fifths of the phonons' energy, so that a parabolic band's current would be carried at that energy.", "For the coupling and the range of masses, a band is taken as a parabola in each direction, which understates α and the polaron's mass where it flattens further out. Where it doesn't reach the phonons' energy, the parabola is fitted where it comes nearest to that, and is rough. In the coupling, a split-off band counts by its Boltzmann factor at 300 K, or is left out if it's over 0.04 eV away and flat in some direction. A polaron's mass is the conductivity mass times the factor that Feynman's whole solution gives for the ellipsoid that best fits its band.", "The remaining notes are on the crystal's structure and ground state.", "The crystal lies 6 meV per atom above another structure of this formula, one from OQMD in space group P4_122."]}, "run_times": {"this_property": ["r²SCAN DFPT Γ-point phonons, permittivity and Born charges with their ground state (14 atoms, 4×4×4 k-mesh, further k-points of its own for the field's response): 25 s on 16 vCPUs (AMD EPYC).", "r²SCAN single point with band energies, 3 runs (14 atoms, 4×4×4 k-mesh): from 7 s (bands at 7 k-points) to 9 s (bands at 56 k-points) on 4 vCPUs (AMD EPYC), summing to 23 s.", "Together these used 8.2 vCPU-minutes."]}}